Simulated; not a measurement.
{"formula": "C18H6F18N2", "space_group": "P-1", "property": "effective masses", "method": {"name": "r²SCAN+rVV10 without spin–orbit coupling or phonons, as the bare bands' conductivity masses, averaged over each edge's carriers at 300 K", "program": "The DFT code and BoltzTraP2 26.3.1"}, "notes": ["A carrier's mass is the harmonic mean over directions.", "The distance to the next band is the least at one k-point, among the states within 0.1 eV of the edge.", "Values are capped at 50 mₑ. A heavier mass is only rough, and the interpolation's noise can make it far too light.", "Coordinates of k are in the reciprocal axes of the conventional cell.", "The remaining notes are on the crystal's structure and ground state.", "In a crystal of molecules, the gap in r²SCAN+rVV10 was typically 35 to 45% narrower than by G₀W₀ in our tests."], "values": {"electron_mass_mₑ": 3.8, "electron_masses_by_direction_mₑ": {"at 2° from a": 1.7, "along b": 5.0, "normal to the ab plane": "over 50"}, "electron_density_of_states_mass_mₑ": 5.0, "effective_density_of_conduction_states_at_300_K_per_cm3": 2.8e+20, "conduction_bottom_at": "zone-boundary point k = (0, 0.5, 0)", "distance_to_the_next_conduction_band_eV": 0.35, "hole_mass_mₑ": 5.6, "hole_masses_by_direction_mₑ": {"at 2° from [1−10]": 2.4, "along [110]": 8.3, "normal to the ab plane": "over 50"}, "hole_density_of_states_mass_mₑ": 5.5, "effective_density_of_valence_states_at_300_K_per_cm3": 3.3e+20, "valence_top_at": "zone-boundary point k = (0.5, −0.5, 0)", "distance_to_the_next_valence_band_eV": 0.02}, "structure": {"cell": {"a": 4.883, "b": 5.146, "c": 18.277, "alpha": 84.16, "beta": 86.94, "gamma": 92.07}, "sites": [["C", "2i", 0.0072, 0.4175, 0.3649], ["C", "2i", 0.0348, 0.748, 0.5703], ["C", "2i", 0.138, 0.1995, 0.7178], ["C", "2i", 0.1698, 0.3787, 0.6472], ["C", "2i", 0.2041, 0.3421, 0.7862], ["C", "2i", 0.197, 0.3055, 0.9291], ["C", "2i", 0.232, 0.161, 0.8588], ["C", "2i", 0.3744, 0.344, 0.5941], ["C", "2i", 0.3953, 0.5168, 0.5297], ["H", "2i", 0.0961, 0.0878, 0.4411], ["H", "2i", 0.1712, 0.3852, 0.3251], ["H", "2i", 0.5153, 0.1874, 0.6011], ["N", "2i", 0.2308, 0.7179, 0.5187], ["F", "2i", -0.0036, 0.4903, 0.2028], ["F", "2i", 0.0402, 0.9646, 0.8645], ["F", "2i", 0.0635, 0.6325, 0.0598], ["F", "2i", 0.1247, 0.9006, 0.2721], ["F", "2i", 0.2672, 0.149, 0.987], ["F", "2i", 0.3066, -0.0038, 0.7163], ["F", "2i", 0.358, 0.5224, 0.9226], ["F", "2i", 0.4436, 0.4813, 0.7707], ["F", "2i", 0.4821, 0.0604, 0.8574]], "relaxed_in": "r²SCAN+rVV10", "starting_structure": "a measured one from the Crystallography Open Database"}, "ground_state": {"method": "r²SCAN+rVV10", "program": "dft", "energy_above_hull_meV_per_atom": 229, "magnetic_order": "none"}, "notes_on_the_results": {"notes": ["Electrons, whose edge lies at the zone-boundary point k = (0, 0.5, 0): 1.68 mₑ at 2° from a, 5.01 along b and 11000 normal to the ab plane, with a harmonic mean of 3.78. Their density-of-states mass, with all bands and valleys, is 4.98 mₑ. At the edge's own wavevector, the next band lies 0.80 eV higher. Among the states within 0.1 eV of the edge, that vertical distance falls to about 0.35 eV.", "Holes, whose edge lies at the zone-boundary point k = (0.5, −0.5, 0): 2.41 mₑ at 2° from [1−10], 8.31 along [110] and over 80000 normal to the ab plane, with a harmonic mean of 5.60. Their density-of-states mass, with all bands and valleys, is 5.53 mₑ. At the edge's own wavevector, the next band lies 0.05 eV lower. Among the states within 0.1 eV of the edge, that vertical distance falls to about 0.02 eV.", "The remaining notes are on the crystal's structure and ground state.", "Its volume ends 6% smaller than in the measured structure from which it began. The calculation leaves out thermal and zero-point expansion."], "on_the_method": {"known_error": "We have no test on crystals of molecules or on bands as narrow as its electrons' and holes', whose masses depend strongly on the functional, and whose real carriers often hop as small polarons."}}, "run_times": {"this_property": ["r²SCAN+rVV10 single point with band energies, 6 runs (44 atoms, 24 k-points): from 15 s (bands at 1 k-point) to 2.1 min (bands at 320 k-points) on 16 vCPUs (Intel Xeon), summing to 5.5 min.", "BoltzTraP2, band interpolation and Boltzmann transport (44 atoms, 5 bands, 469 irreducible k-points): 8 s on 4 vCPUs (AMD EPYC).", "Together these used 88 vCPU-minutes."]}}